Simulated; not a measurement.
{"formula": "Zr6FeS2", "space_group": "Pnnm", "property": "relaxed structure and formation energy", "method": {"name": "r²SCAN", "program": "dft", "known_error": "On magnetic metals in our tests, it missed measured formation enthalpies by 0.08 eV per atom and volumes by 2% on average. Its competing phases and elements may have used any of our builds. Put on one zero, their energies agreed within 0.13 meV per atom in nine of ten, but about one magnetic run in fifty ended in another state."}, "notes": ["A learned potential took the relaxation's first steps, and DFT finished it. No distortion of lower symmetry was looked for, except any that an order of spins or orbitals brings, so the crystal may be unstable against one.", "The hull is built from a list of measured and predicted phases of these elements, in the same method. Most of those were relaxed by a learned potential and then loosely by DFT, which in a few left the potential's cell as it was.", "In our tests the cohesive energies of 22 transition metals missed by 0.4 eV per atom on average, and a compound carries its elements' errors in proportion.", "The states at the Fermi level are averaged over about 0.1 eV.", "A label such as Zr1 counts that element's sites, in the structure's order.", "The relaxed crystal is itself among the listed phases, one from the Materials Project.", "r²SCAN can give a metal moments that are too large, or that the real one lacks, and can choose the wrong order."], "values": {"formation_energy_eV_per_atom": -0.855, "energy_above_hull_meV_per_atom": 13, "cohesive_energy_eV_per_atom": 5.82, "band_gap_eV": 0.0, "states_at_fermi_level_per_eV_per_atom": 0.71, "unenhanced_sommerfeld_coefficient_mJ_per_K2_per_mol_of_atoms": 1.68, "density_g_per_cm3": 6.43, "volume_Å3_per_atom": 19.16, "magnetic_order": "antiferromagnetic", "kind_of_order_is_decided_in_this_method": true, "net_moment_μB_per_formula_unit": 0.0, "dimensions_of_bonding": 3, "is_polar": false, "nearest_neighbours_Å": {"Zr–Fe": 2.63, "Zr–S": 2.65}, "neighbours": {"Zr1": "2 S at 2.79 and 2.89 Å, 1 Fe at 2.97 Å and 11 Zr at 3.17 to 3.47 Å", "Zr2": "2 Fe at 2.63 Å, 1 S at 2.82 Å and 11 Zr at 3.13 to 3.48 Å", "Zr3": "2 Fe at 2.64 Å, 3 S (1 at 2.67 and 2 at 2.72 Å) and 10 Zr at 3.19 to 3.65 Å", "Zr4": "2 Fe at 2.71 Å, 2 S at 2.71 Å and 11 Zr at 3.17 to 3.75 Å", "Zr5": "3 S (1 at 2.65 and 2 at 2.71 Å), 10 Zr at 3.13 to 3.67 Å and 1 Fe at 3.19 Å", "Zr6": "4 S at 2.65 Å, 1 Fe at 3.15 Å and 11 Zr at 3.18 to 3.75 Å", "Fe": "9 Zr at 2.63 to 3.19 Å", "S1": "8 Zr at 2.65 to 2.89 Å", "S2": "7 Zr at 2.65 to 2.79 Å"}, "shortest_distances_of_other_pairs_Å": {"Fe–Fe": 3.47}, "lowest_mixture_of_other_formulas": [{"formula": "Zr2S", "space_group": "Pnnm", "share_of_atoms": 0.467, "formation_energy_eV_per_atom": -1.25, "structure_is_from": "the Materials Project"}, {"formula": "Zr9S2", "space_group": "I4_1/amd", "share_of_atoms": 0.367, "formation_energy_eV_per_atom": -0.687, "structure_is_from": "the Materials Project"}, {"formula": "ZrFe2", "space_group": "Fd-3m", "share_of_atoms": 0.167, "formation_energy_eV_per_atom": -0.199, "structure_is_from": "the Materials Project"}], "energy_above_that_mixture_meV_per_atom": 13}, "structure": {"cell": {"a": 12.729, "b": 15.611, "c": 3.471}, "sites": [["Zr", "4g", 0.0243, 0.1062, 0], ["Zr", "4g", 0.0891, 0.5785, 0], ["Zr", "4g", 0.3069, 0.7081, 0], ["Zr", "4g", 0.3351, 0.4812, 0], ["Zr", "4g", 0.3806, 0.9137, 0], ["Zr", "4g", 0.4108, 0.249, 0], ["Fe", "4g", 0.2566, 0.0913, 0], ["S", "4g", 0.0613, 0.2888, 0], ["S", "4g", 0.188, 0.8491, 0]], "relaxed_in": "r²SCAN", "before_relaxation": {"source": "a calculated one from the Materials Project", "space_group": "Pnnm", "cell": {"a": 12.782, "b": 15.602, "c": 3.458}, "sites": [["Zr", "4g", 0.0243, 0.106, 0], ["Zr", "4g", 0.0878, 0.5786, 0], ["Zr", "4g", 0.3055, 0.707, 0], ["Zr", "4g", 0.3342, 0.4823, 0], ["Zr", "4g", 0.3793, 0.9133, 0], ["Zr", "4g", 0.4123, 0.2489, 0], ["Fe", "4g", 0.2591, 0.0905, 0], ["S", "4g", 0.0633, 0.288, 0], ["S", "4g", 0.1872, 0.8485, 0]]}}, "notes_on_the_results": {"notes": ["Through its 1 to 4 S, each Zr shares a face with 0 to 1 Zr, edges with 0 to 7 Zr, and corners with 7 to 15 Zr (Zr–S–Zr 69 to 145°). That count leaves out Fe.", "The formation energy is relative to ω-Zr (lower in r²SCAN than its usual form), ferromagnetic bcc Fe and orthorhombic S₈.", "Learned potentials relaxed some other structures of this formula and put them higher, and DFT didn't calculate them. The nearest is in space group P-62m, and is estimated to lie about 70 meV per atom higher."]}, "run_times": {"relaxation_and_ground_state": ["The learned potential PET-OMat, first guess at the structure, which DFT may not use (36 atoms): 15 s on 4 vCPUs (AMD EPYC).", "r²SCAN single point, 27 runs: from 11 s (36 atoms, 20 k-points, spin-polarised) to 4.8 min (72 atoms, 36 k-points, spin-polarised, light settings) on 16 vCPUs, summing to 46 min.", "r²SCAN relaxation, 4 runs (36 atoms, 72 k-points): from 46 s (6 steps) to 5.0 min (spin-polarised, 6 steps) on 16 vCPUs (Intel Xeon), summing to 10 min.", "r²SCAN single point with band energies (36 atoms, 132 k-points, bands at 97 k-points, spin-polarised): 4.1 min on 16 vCPUs (AMD EPYC).", "Together these used 16 vCPU-hours."]}}